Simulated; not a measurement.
{"material": "amorphous SiO₂/largely crystalline HfO₂ with an oxide layer of 75% Li and 25% Al", "family": "dipole layers between amorphous silica and largely crystalline hafnia", "design": {"dopant": "Al", "codopant": "Li", "share": 75}, "added_cations_1e14_per_cm2": {"Al": 1.81, "Li": 5.44}, "method": "Learned potentials made this structure. NEP89 quenched the two films, and PET-MAD relaxed them, and then, with every mass set to 25 u, melted the middle of the stack at 5000 K, held it at 3200 K for 4.5 ps, cooled it to 1400 K in 9 ps and then to 100 K, and relaxed it. r²SCAN in our DFT code at 500 eV (PAW, Γ point, dipole correction) then relaxed it for up to 12 steps, towards 0.12 eV/Å. Atoms tagged 0 stayed where the potentials put them, and those tagged 2 moved as one body. The undoped stacks' and crystalline oxides' values were calculated beforehand in our DFT code, with the same PAW files. A threshold shift is the vacuum step of a blank, which is the same stack with a layer of HfO₂, less this stack's.", "check_against_measurements": {"summary": "This method missed its check against measured shifts twice. At first, against the stack with no layer, only three of La, Al, Y, Mg and Sc had the right sign, where four were asked. The blank was brought in after that, and Ti, Ta, Sr and three lanthanides were tried, the last with Y standing in for them in the melt. Differences between layers were then 0.32 V off (root mean square), where 0.25 was allowed and predicting no change gives 0.44. Against the blank, ten of the 11 shifts were too negative, and two of the three measured as positive weren't reproduced. The most negative shift was about twice the largest reported for it, and for the four new elements with negative measured shifts, differences were no better than predicting none. So the check supports a large change's direction, and not its size. Most measured doses are unknown, and two values are inferred from abstracts. The other elements, and the gap, thickness and energy, are unchecked.", "properties": {"threshold shift": {"bar": "missed, with differences between layers 0.32 V off, where 0.25 was allowed and predicting no change gives 0.44, and two of three measured positive shifts not reproduced", "least_change_taken_as_resolved": "0.75 V"}}}, "limits": "There is no silicon channel, gate metal or fixed charge, and the layer was put at the interface by hand. The potentials have no explicit long-range electrostatics. PET-MAD's energies favour large dipoles more than r²SCAN's do, so it probably exaggerates differences between layers. The slab's free faces can set its gap. The melt's height is fixed by an assumed volume for each oxide, which the added thickness mostly repeats.", "zero_of_the_shifts": "The blank only adds HfO₂ to HfO₂, which should shift nothing, yet its vacuum step lies 0.26 ± 0.05 V from that of the stack with no layer, for an unknown cause. So the zero of these shifts is unsure by about that much, and those from the blank were mostly more negative than the measured ones.", "cells": 126, "threshold_shift_V": {"mean": -0.633, "standard_error": 0.081}, "added_thickness_angstrom": {"mean": 1.198, "standard_error": 0.021}, "slab_gap_r2SCAN_plus_HSE06_opening_eV": {"mean": 4.957, "standard_error": 0.05}, "energy_per_cation_from_crystalline_oxide_eV": {"mean": -0.407, "standard_error": 0.032}, "single_cells_shifts_V": [0.05, -0.3, -0.78, -1.13, -0.74, 0.69, -0.88, -0.29, -0.3, -1.13, -1.18, -2.69, -0.93, 0.21, 0.25, -2.0, -1.03, -2.37, 1.77, -1.05, 0.33, 0.88, -0.0, -0.07, 0.62, 0.06, -0.56, -3.05, -0.05, -0.99, -1.23, -0.68, 0.24, 1.88, -2.22, -0.28, -1.22, -1.43, -0.88, -0.29, 0.13, -0.68, -0.9, -1.09, -0.46, 0.25, -0.24, -0.6, -1.24, -0.95, -3.1, -0.03, -0.69, 0.35, -1.24, -0.39, 0.75, -2.24, -0.91, 0.08, -0.88, -1.75, -1.4, -1.16, -0.6, -0.49, -0.57, -0.78, -0.86, 0.25, -0.46, -0.08, -1.06, -0.59, -0.64, -0.63, -1.37, -0.56, -1.31, -1.71, 0.53, -0.17, -0.36, 0.1, -0.96, -0.27, -0.17, -1.09, -0.43, -1.96, -1.11, -0.72, 0.76, 0.31, -0.67, -1.27, -2.07, -1.21, -2.05, -0.84, -1.67, -0.21, 0.46, -0.94, -0.61, -1.21, -0.14, 0.24, 0.9, -0.68, -0.68, -0.36, -0.46, 0.69, -0.96, -1.71, -2.74, -0.78, -0.16, -2.27, 1.21, 0.31, 0.47, 0.6, -1.11, -1.72], "report": "Means over 126 cells, each ± its standard error. Learned potentials melted, quenched and relaxed them, and r²SCAN relaxed their middles further.\nLeft out: 2 because an atom of the melt reached an outer face.\nThreshold shift from the blank: −0.63 ± 0.08 V. Single cells scatter by 0.91 V, with quartiles of −1.13, −0.65 and −0.05 V.\nThat is a dipole of −0.23 ± 0.03 D for each added cation, counted positive where the hafnia's side is positive.\nFrom the stack with no layer, the shift would be −0.37 ± 0.08 V. The check against measurements didn't settle which zero is better.\nFormal ionic charges on the same atoms, with no electronic screening, would give −0.72 ± 0.29 V from the blank.\nIn 4 of the cells, HSE06 at fixed atoms moves the shift by −0.01 ± 0.00 V. That isn't included.\nMeasured with Al alone, in other stacks: +40 mV for each 10¹⁴/cm² (Suarez-Segovia et al., IEEE Electron Device Letters), and +0.12 V for 0.56 nm of its oxide (Zheng et al., IEEE Transactions on Electron Devices, 2022).\nNo measured shift was compared for Li.\nAl: effective coordination number 4.1, with Al–O bonds of 1.78 Å. Of its oxygens, 50% also bind Si and 56% Hf. Its depths have a standard deviation of 1.6 Å.\nLi: effective coordination number 3.0, with Li–O bonds of 1.96 Å. Of its oxygens, 61% also bind Si and 57% Hf. Its depths have a standard deviation of 2.6 Å.\nAgainst the stack with no layer, Si–O–Si bridges change by −2.6 ± 0.2 a cell, and oxygens on just one Si by +5.5 ± 0.4. Against the blank, whose HfO₂ itself opens about two bridges, they change by −0.6 ± 0.2 and +1.4 ± 0.4.\nThickness added to the stack with no layer: +1.20 ± 0.02 Å. The melt was held 1.17 Å taller, by an assumed 16.1 Å³ for each added cation with its oxygen, so this thickness mostly repeats an input.\nGap of the whole slab: 4.96 ± 0.05 eV, against 5.09 in the blank. It is r²SCAN's mean of 3.89 eV, plus the 1.07 eV that HSE06 adds in 4 of the cells.\nIn r²SCAN the highest filled state lies 94% on O, with 34% in the two unmelted outer layers. In r²SCAN the lowest empty state lies 46% on O, 45% on Hf, 7% on Si, with 72% in the two unmelted outer layers. A state's shares are as our DFT code divides it among the atoms, and another division would give other shares.\nEnergy to take in a cation from Al₂O₃ (space group 167, relaxed in r²SCAN in VASP) and Li₂O (space group 225, relaxed in r²SCAN in VASP): −0.41 ± 0.03 eV. It includes what the fast quench leaves in the glass.\nr²SCAN's root mean square force on the melted atoms was 0.20 eV/Å before it relaxed them. The largest force left in a cell has a median of 0.10 eV/Å, and is at most 1.18.", "run_times": ["melt and quench of 2 cells with the learned potential PET-MAD, 64 runs (158 atoms): 1,994 to 8,509 s each on 4 vCPUs (AMD EPYC, Intel Xeon).", "r²SCAN relaxation in our DFT code, 126 runs (158 atoms): 89 to 1,089 s each on 16 vCPUs (AMD EPYC, Intel Xeon).", "HSE06 single point in our DFT code, 4 runs (158 atoms): 384 to 628 s each on 16 vCPUs (AMD EPYC, Intel Xeon)."]}